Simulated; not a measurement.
{"formula": "MoO3", "space_group": "Pc", "property": "Seebeck coefficient against doping and temperature", "of": {"carriers": "electrons"}, "method": {"name": "Boltzmann equation at a constant relaxation time, on r²SCAN's bands with spin–orbit coupling and without rVV10", "program": "The DFT code and BoltzTraP2 26.3.1", "known_error": "In our only tests with gaps over 1 eV in r²SCAN, on three oxides and TiCoSb, whose gaps reach 2.2 eV, it fell short of all 14 measured coefficients, typically by a third."}, "notes": ["BoltzTraP2 interpolated the bands from 165 k-points that symmetry leaves distinct, and misses further points near the edges by about 1 meV.", "Each mass is that of one parabolic band with as many electrons and the same conductivity or Seebeck coefficient.", "While one sign of carrier conducts, the coefficient depends on how the relaxation time changes with energy, and not on its length. The second set of values has scattering in proportion to the density of states, which in doped crystals missed measurements by more, nearly always falling short, and sometimes had the wrong sign.", "The highest power factor is sought among the dopings of 10¹⁷ to 10²¹ per cm³ that give the coefficient the carriers' own sign, and leave the Fermi level within 0.5 eV of the gap.", "Doping only moves the Fermi level in the static crystal's bands, which is crude at 10²¹ per cm³. Phonon drag and polarons are left out, and whether the crystal can be so doped or so heated isn't calculated.", "The remaining notes are on the crystal's structure and ground state.", "The gap in r²SCAN+rVV10 is typically 20 to 30% too narrow, by our tests."], "caution": "Some of these results are doubtful; see the notes after them.", "structure": {"cell": {"a": 8.363, "b": 4.878, "c": 5.328, "beta": 112.34}, "sites": [["Mo", "2a", 0, 0.23, 0], ["Mo", "2a", 0.4989, 0.2696, 0.2446], ["O", "2a", -0.024, 0.5398, 0.1695], ["O", "2a", 0.107, -0.0299, 0.8019], ["O", "2a", 0.2937, 0.39, 0.1203], ["O", "2a", 0.482, 0.0244, 0.9339], ["O", "2a", 0.6026, 0.5064, 1.0299], ["O", "2a", 0.8024, 0.0815, 0.8817]], "relaxed_in": "r²SCAN+rVV10", "starting_structure": "a calculated one from the Materials Project"}, "values": {"net_doping_per_cm3": [1e+18, 1e+19, 1e+20, 1e+21], "seebeck_coefficient_microvolt_per_K": {"300 K": [-572, -374, -177, -28], "600 K": [-632, -434, -236, -56], "900 K": [-666, -468, -270, -83]}, "seebeck_coefficient_with_scattering_by_density_of_states_microvolt_per_K": {"300 K": [-560, -362, -169, -17], "600 K": [-620, -421, -223, -32], "900 K": [-648, -450, -251, -50]}, "seebeck_coefficient_by_axis_microvolt_per_K": {"best conducting": {"300 K": [-572, -374, -177, -30], "600 K": [-633, -435, -237, -62], "900 K": [-670, -472, -274, -92]}, "second": {"300 K": [-572, -373, -176, -25], "600 K": [-630, -431, -233, -45], "900 K": [-659, -461, -262, -64]}, "third": {"300 K": [-481, -282, -84, -47], "600 K": [-563, -366, -179, -326], "900 K": [-751, -557, -387, -310]}}, "conductivity_over_relaxation_time_1e18_per_ohm_m_s": {"300 K": [0.025, 0.25, 2.5, 20], "600 K": [0.023, 0.23, 2.3, 19], "900 K": [0.022, 0.22, 2.1, 18]}, "conductivity_over_relaxation_time_by_axis_1e18_per_ohm_m_s": {"best conducting": {"300 K": [0.048, 0.48, 4.7, 40], "600 K": [0.045, 0.45, 4.5, 38], "900 K": [0.042, 0.42, 4.2, 36]}, "second": {"300 K": [0.027, 0.27, 2.6, 21], "600 K": [0.025, 0.25, 2.5, 19], "900 K": [0.023, 0.23, 2.2, 17]}, "third": {"300 K": [0.00014, 0.0013, 0.0086, 0.01], "600 K": [6.5e-05, 0.00063, 0.0051, 0.038], "900 K": [5.9e-05, 0.00059, 0.0056, 0.096]}}, "undoped_seebeck_coefficient_microvolt_per_K": {"900 K": -336}, "undoped_seebeck_coefficient_with_scattering_by_density_of_states_microvolt_per_K": {"900 K": -613}, "undoped_seebeck_coefficient_by_axis_microvolt_per_K": {"best conducting": {"900 K": -369}, "second": {"900 K": -278}, "third": {"900 K": -580}}, "undoped_conductivity_over_relaxation_time_1e18_per_ohm_m_s": {"900 K": 0.00069}, "undoped_conductivity_over_relaxation_time_by_axis_1e18_per_ohm_m_s": {"best conducting": {"900 K": 0.0013}, "second": {"900 K": 0.00075}, "third": {"900 K": 1.6e-06}}, "undoped_carriers_of_each_sign_per_cm3": {"900 K": 2.2e+16}, "fermi_level_above_the_conduction_band_bottom_eV": {"300 K": [-0.12, -0.06, 0.02, 0.22], "600 K": [-0.27, -0.15, -0.02, 0.22], "900 K": [-0.45, -0.27, -0.08, 0.2]}, "conductivity_mass_in_electron_masses": {"300 K": [1.1, 1.1, 1.1, 1.4], "600 K": [1.2, 1.2, 1.2, 1.5], "900 K": [1.3, 1.3, 1.3, 1.6]}, "seebeck_mass_in_electron_masses": {"300 K": [1.8, 1.8, 1.7, 0.94], "600 K": [1.5, 1.5, 1.4, 0.95], "900 K": [1.3, 1.3, 1.2, 0.97]}, "highest_power_factor_over_relaxation_time_1e10_W_per_m_K2_s": {"300 K": 7.7, "600 K": 14, "900 K": 19}, "doping_at_that_power_factor_per_cm3": {"300 K": 1e+20, "600 K": 2e+20, "900 K": 3e+20}, "seebeck_coefficient_at_that_power_factor_microvolt_per_K": {"300 K": -167, "600 K": -174, "900 K": -176}, "gap_of_these_bands_eV": 1.56}, "ground_state": {"method": "r²SCAN+rVV10", "program": "dft", "energy_above_hull_meV_per_atom": 79, "magnetic_order": "none"}, "notes_on_the_results": {"notes": ["The bands have a gap of 1.56 eV, against a gap of 1.56 eV without spin–orbit coupling.", "Within 0.3 eV of their bottom, the conduction bands have minima at Γ (one valley).", "The undoped values hang on the gap, and the coefficient above all on the assumption that electrons and holes have the same relaxation time. At 900 K they hold only for a perfect crystal, since a real one's defects can outnumber so few carriers. At 900 K the coefficient can be tens of μV/K off, since the sums count no state over 18 kT from the Fermi level. At 300 and 600 K the gap is too wide for the sums to give them.", "The values without an axis are for grains of all orientations side by side. In so low a symmetry the axes are the conductivity's principal ones, which are found anew at each doping and temperature. It can conduct under 5% as well along the third as it does at best, so the coefficient there is of little use.", "The remaining notes are on the crystal's structure and ground state.", "The crystal's relaxation moved far from the starting structure.", "The crystal lies 79 meV per atom above another structure of this formula, in space group P2_1/c.", "Another structure of this formula, a measured one (COD 9014987) in space group Pnma, lies 55 meV per atom below the crystal."]}, "run_times": {"this_property": ["r²SCAN single point (16 atoms, 48 k-points): 11 s on 4 vCPUs (AMD EPYC).", "r²SCAN single point (16 atoms, 192 k-points): 12 s on 16 vCPUs (Intel Xeon).", "r²SCAN single point with band energies (16 atoms, 48 k-points, bands at 113 k-points): 10 s on 16 vCPUs (AMD EPYC).", "r²SCAN single point with band energies, 2 runs (16 atoms, 48 k-points): 9 s (bands at 10 k-points) and 16 s (bands at 25 k-points) on 4 vCPUs (AMD EPYC).", "r²SCAN+SOC single point with band energies, 3 runs (16 atoms, 48 k-points): from 18 s (bands at 27 k-points) to 33 s (bands at 97 k-points) on 16 vCPUs (AMD EPYC), summing to 77 s.", "BoltzTraP2, band interpolation and Boltzmann transport (16 atoms, 20 bands, 165 irreducible k-points): 10 s on 4 vCPUs (AMD EPYC).", "BoltzTraP2, band interpolation and search for valleys (16 atoms, 20 bands, 165 irreducible k-points): 4 s on 4 vCPUs (AMD EPYC).", "Together these used 30 vCPU-minutes."]}}